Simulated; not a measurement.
{"formula": "Ca2Au3Sn2", "space_group": "R-3m", "property": "orbital make-up of the electronic states", "method": {"name": "r²SCAN, with Löwdin's projections of the states", "program": "our DFT code", "known_error": "In our tests on 61 crystals, our DFT code and VASP agreed within 0.05 eV on a centre and 1 point on a share nine times in ten, but another choice of orbitals often changes a share by 10 to 60% of itself, and typically moves a centre by 0.1 eV, or by 0.3 for an early metal's d and 0.7 for a metal's p."}, "notes": ["Our DFT code projects the states on free atoms' orbitals, made orthogonal by Löwdin's method, and our own script averages over energy, so counts and shares are approximate.", "A shell's centre is the mean energy of the middle 80% of its filled states, over all its element's atoms, and its marks are the means around their 10% and 90% points. Its count includes its share of the bonds, so a formally empty shell has one too.", "Energies are from the Fermi level, and states are counted down to −12 eV, or −17 for Sn 5s and Sn 5p. A shell may have gaps between its marks, so its centre is a mean and needn't be a level. Weight in a distant band can pull a mark far out, and the centre too.", "Densities of states are of both spins, and are converged to about 5%, except beside narrow peaks and in dips. Those at the Fermi level are averaged over about 0.1 eV, so beside a steep edge they take in its tail.", "The rest of the states lies in shells that aren't named, such as most elements' outer s, or in no orbital, as between the atoms. Most metals' empty p shells aren't projected on, so their neighbours' counts and shares take in part of that weight.", "The empty d shell of Ca is projected on for the shares, and not for the counts.", "The d shell of Ca is wide enough to take in part of the neighbours' states, so its weight at the Fermi level can be too high.", "These states are calculated without spin–orbit coupling, which would split Au 5d and Sn 5p."], "structure": {"cell": {"a": 4.804, "c": 48.054}, "sites": [["Ca", "3a", 0, 0, 0], ["Ca", "3b", 0, 0, 0.5], ["Ca", "6c", 0, 0, 0.0765], ["Au", "6c", 0, 0, 0.1405], ["Au", "6c", 0, 0, 0.2973], ["Au", "6c", 0, 0, 0.4348], ["Sn", "6c", 0, 0, 0.2069], ["Sn", "6c", 0, 0, 0.3747]], "relaxed_in": "r²SCAN", "starting_structure": "a calculated one, made by putting other elements into a structure from the Materials Project or the Crystallography Open Database and relaxing it with the learned potential PET-OMat"}, "values": {"filled_shells": {"Au 5d": {"electrons_per_atom": 9.7, "centre_eV": -4.75, "lower_mark_eV": -5.6, "upper_mark_eV": -3.7}, "Sn 5s": {"electrons_per_atom": 1.7, "centre_eV": -7.49, "lower_mark_eV": -9.2, "upper_mark_eV": -2.3}, "Sn 5p": {"electrons_per_atom": 3.4, "centre_eV": -2.81, "lower_mark_eV": -5.9, "upper_mark_eV": -0.5}}, "states_at_the_fermi_level_per_eV_per_atom": 0.32, "mean_states_per_eV_per_atom_in_ranges_from_the_fermi_level": {"−1.5 to 0 eV": 0.39, "−0.3 to 0 eV": 0.31, "0 to 0.3 eV": 0.26, "0 to 1.5 eV": 0.31}, "shares_at_the_fermi_level_percent": {"Sn 5p": 45, "Ca 3d": 26, "Au 5d": 12, "Sn 5s": 3, "the rest": 15}, "states_at_the_fermi_level_per_eV_per_atom_of_its_element": {"Ca 3d": 0.29, "Au 5d": 0.088, "Sn 5s": 0.029, "Sn 5p": 0.5}}, "ground_state": {"method": "r²SCAN", "program": "our DFT code", "energy_above_hull_meV_per_atom": 8, "magnetic_order": "none"}, "notes_on_the_results": {"notes": ["Within 1.5 eV of the Fermi level the density of states, per eV and atom and averaged over about 0.1 eV, is highest (0.55) at −0.80 eV. It stays above half of that from −2.28 to −0.43 eV, which reaches beyond those 1.5 eV. Within 1.5 eV of the Fermi level it is lowest (0.25) at +0.20 eV."]}, "run_times": {"this_property": ["Our DFT code, r²SCAN single point with density of states, 2 runs (14 atoms, 9×9×9 k-mesh, 16×16×16 k-mesh for the density of states): 80 to 90 s each on 16 vCPUs (AMD EPYC).", "Of these, the runs added for the analysis of the shells (methods run: r²SCAN) used 21 vCPU-minutes.", "Of these, the runs added for the analysis of the Fermi level (methods run: r²SCAN) used 24 vCPU-minutes.", "A calculation may also rest on runs that weren't added for it."]}}